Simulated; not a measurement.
{"formula": "Ca6Ag2N", "space_group": "P2_1/c", "property": "Bader charges", "method": {"name": "r²SCAN, with Bader's analysis of the density", "program": "our DFT code", "known_error": "In our tests on over 100 crystals, our DFT code's and VASP's mean charges of an element differed by 0.01 e in the median, and by about 0.3 e at most, in perchlorates, where our DFT code's match a calculation with all the electrons."}, "notes": ["A Bader charge is not an oxidation state: in a salt it's usually smaller, and in an alloy it also counts how the atoms share the space.", "Our own script averages the atoms' charges, and gives any maximum of the density on a bond between two like atoms of a non-metal or metalloid to those atoms.", "Electrons between the atoms, as in an electride, count as an atom's unless the density has a maximum there."], "values": {"mean_charges_e": {"Ca": 1.24, "Ag": -2.67, "N": -2.11}, "mean_basin_volumes_Å3": {"Ca": 18.4, "Ag": 61.3, "N": 21.3}}, "structure": {"cell": {"a": 6.927, "b": 7.406, "c": 12.001, "beta": 124.29}, "sites": [["Ca", "4e", 0.1386, 0.0223, 0.2343], ["Ca", "4e", 0.2157, 0.7166, 0.048], ["Ca", "4e", 0.336, 0.1735, 0.0461], ["Ag", "4e", 0.2791, 0.0792, 0.7502], ["N", "2a", 0, 0, 0]], "relaxed_in": "r²SCAN", "starting_structure": "a calculated one from the Alexandria database"}, "ground_state": {"method": "r²SCAN", "program": "our DFT code", "energy_above_hull_meV_per_atom": 3, "magnetic_order": "none"}, "run_times": {"this_property": ["Our DFT code, r²SCAN single point with Bader charges (18 atoms, 200 k-points): 30 s on 16 vCPUs (AMD EPYC)."]}}